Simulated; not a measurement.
{"formula": "Pb3As2Te2S4", "space_group": "R-3m", "property": "relaxed structure and formation energy", "method": {"name": "r²SCAN+rVV10", "program": "dft", "known_error": "On layered crystals in our tests, it missed measured formation enthalpies by 0.08 eV per atom and volumes by 1.9% on average. Its competing phases and elements may have used any of our builds. Put on one zero, their energies agreed within 0.13 meV per atom in nine of ten, but about one magnetic run in fifty ended in another state."}, "notes": ["A learned potential took the relaxation's first steps, and DFT finished it. No distortion of lower symmetry was looked for, except any that an order of spins or orbitals brings, so the crystal may be unstable against one.", "The values with spin–orbit coupling rest on a further run, with no atom moved. All the others leave it out. In our tests on four compounds of Pb, formation energies lay 0.12 eV per atom below measured enthalpies on average without the coupling, and 0.03 below with it.", "The hull is built from a list of measured and predicted phases of these elements, in the same method. Most of those were relaxed by a learned potential and then loosely by DFT, which in a few left the potential's cell as it was.", "Without spin–orbit coupling, which lowers free atoms of Tl, Pb, Bi and Po, the cohesive energy is too high.", "A label such as Pb1 counts that element's sites, in the structure's order.", "The formation energy is relative to fcc Pb, grey As, trigonal Te and orthorhombic S₈.", "Our list of phases has no other structure of this formula, so none was compared.", "Its two gaps alone don't show whether spin–orbit coupling has inverted the bands.", "Without spin–orbit coupling, the gap in r²SCAN+rVV10 of a compound of Pb, Bi or Po can be far wider than the real one, as it is in PbTe and Bi₂Te₃.", "With spin–orbit coupling a gap in r²SCAN+rVV10 is usually too narrow, unless the bands are inverted, so it needn't be nearer the real one than the gap without."], "caution": "Some of these results are doubtful; see the notes after them.", "values": {"formation_energy_eV_per_atom": -0.361, "energy_above_hull_meV_per_atom": 37, "cohesive_energy_eV_per_atom": 3.34, "band_gap_eV": 0.43, "gap_is_direct": true, "least_direct_gap_eV": 0.43, "density_g_per_cm3": 6.72, "volume_Å3_per_atom": 25.93, "magnetic_order": "none", "formation_energy_with_spin_orbit_eV_per_atom": -0.297, "band_gap_with_spin_orbit_eV": 0.27, "least_direct_gap_with_spin_orbit_eV": 0.27, "dimensions_of_bonding": 2, "is_polar": false, "nearest_neighbours_Å": {"As–S": 2.8, "As–Te": 2.81, "Pb–S": 2.92}, "neighbours": {"Pb1": "6 S at 2.94 Å [PbS₆ octahedron]", "Pb2": "6 S (3 at 2.92 and 3 at 2.95 Å) [PbS₆ octahedron]", "As": "3 S at 2.80 Å and 3 Te at 2.81 Å", "Te": "3 As at 2.81 Å", "S1": "3 As at 2.80 Å and 3 Pb at 2.92 Å", "S2": "6 Pb (3 at 2.94 and 3 at 2.95 Å)"}, "lowest_mixture_of_other_formulas": [{"formula": "PbS", "space_group": "Fm-3m", "share_of_atoms": 0.424, "formation_energy_eV_per_atom": -0.671, "structure_is_from": "the Materials Project"}, {"formula": "As2Te3", "space_group": "C2/m", "share_of_atoms": 0.303, "formation_energy_eV_per_atom": -0.007, "structure_is_from": "the Materials Project"}, {"formula": "Pb2As2S5", "space_group": "P2_1", "share_of_atoms": 0.273, "formation_energy_eV_per_atom": -0.411, "structure_is_from": "the Materials Project"}], "energy_above_that_mixture_meV_per_atom": 37}, "structure": {"cell": {"a": 4.052, "c": 60.168}, "sites": [["Pb", "3a", 0, 0, 0], ["Pb", "6c", 0, 0, 0.2739], ["As", "6c", 0, 0, 0.4474], ["Te", "6c", 0, 0, 0.1935], ["S", "6c", 0, 0, 0.0884], ["S", "6c", 0, 0, 0.3629]], "relaxed_in": "r²SCAN+rVV10", "before_relaxation": {"source": "a calculated one, made by putting other elements into a structure from the Materials Project or the Crystallography Open Database and relaxing it with the learned potential PET-OMat", "space_group": "R-3m", "cell": {"a": 4.095, "c": 60.659}, "sites": [["Pb", "3a", 0, 0, 0], ["Pb", "6c", 0, 0, 0.2739], ["As", "6c", 0, 0, 0.4471], ["Te", "6c", 0, 0, 0.1939], ["S", "6c", 0, 0, 0.0885], ["S", "6c", 0, 0, 0.363]]}}, "notes_on_the_results": {"notes": ["With a gap as narrow as this crystal's, r²SCAN+rVV10 can put the wrong valley lowest, as it does in Ge.", "Through its 6 S, Pb1 shares edges with 12 Pb, and corners with 6 Pb (Pb–S–Pb 180°). Through its 6 S, Pb2 shares edges with 9 Pb, and corners with 3 Pb (Pb–S–Pb 180°). Through its 3 As, Te shares corners with 6 Te (Te–As–Te 92°).", "The strongest bonds, judged by their lengths, form layers, and the shortest contact between those is Te–Te at 3.98 Å.", "No moments survive from a start with parallel spins.", "The band gap is direct, at the zone-boundary point k = (0, 0, 1.5). Here k is in the reciprocal axes of the conventional cell."]}, "run_times": {"relaxation_and_ground_state": ["r²SCAN+rVV10 single point, 2 runs (11 atoms, 49 k-points): 5 s and 19 s (spin-polarised) on 4 vCPUs (Intel Xeon).", "r²SCAN+rVV10 relaxation, 2 runs (11 atoms): 16 s (100 k-points, 6 steps) and 25 s (169 k-points, 2 steps) on 4 vCPUs.", "r²SCAN+rVV10 single point with band energies, 2 runs (11 atoms, 100 k-points): 33 s (bands at 17 k-points) and 43 s (bands at 64 k-points) on 4 vCPUs.", "r²SCAN+rVV10+SOC single point with band energies (11 atoms, 49 k-points, bands at 8 k-points): 21 s on 4 vCPUs (Intel Xeon 6975P-C).", "r²SCAN+rVV10+SOC single point with band energies (11 atoms, 49 k-points, with a search for the band edges over many further k-points): 7 s on 16 vCPUs (AMD EPYC).", "Together these used 13 vCPU-minutes."]}}